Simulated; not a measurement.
{"formula": "BaFeN3", "space_group": "C2/m", "property": "orbital make-up of the electronic states", "method": {"name": "r²SCAN, with Löwdin's projections of the states", "program": "our DFT code", "known_error": "In our tests on 61 crystals, our DFT code and VASP agreed within 0.05 eV on a centre and 1 point on a share nine times in ten, but another choice of orbitals often changes a share by 10 to 60% of itself, and typically moves a centre by 0.1 eV, or by 0.3 for an early metal's d and 0.7 for a metal's p."}, "notes": ["Our DFT code projects the states on free atoms' orbitals, made orthogonal by Löwdin's method, and our own script averages over energy, so counts and shares are approximate.", "A shell's centre is the mean energy of the middle 80% of its filled states, over all its element's atoms, and its marks are the means around their 10% and 90% points. Its count includes its share of the bonds, so a formally empty shell has one too.", "What a shell has below the lowest energy that is counted, as in the 2s bands of N, O and F, is left out, so its count can be short.", "Energies are from the Fermi level, and states are counted down to −12 eV, or −17 for Ba 5p. A shell may have gaps between its marks, so its centre is a mean and needn't be a level. Weight in a distant band can pull a mark far out, and the centre too.", "Densities of states are of both spins, and are converged to about 5%, except beside narrow peaks and in dips. Those at the Fermi level are averaged over about 0.1 eV, so beside a steep edge they take in its tail.", "The rest of the states lies in shells that aren't named, such as most elements' outer s, or in no orbital, as between the atoms. Most metals' empty p shells aren't projected on, so their neighbours' counts and shares take in part of that weight.", "The empty d shell of Ba is projected on for the shares, and not for the counts.", "The d shell of Ba is wide enough to take in part of the neighbours' states, so its weight at the Fermi level can be too high.", "These states are calculated without spin–orbit coupling, which would split Ba 5p.", "The remaining notes are on the crystal's structure and ground state.", "r²SCAN can give a metal moments that are too large, or that the real one lacks, and can choose the wrong order."], "caution": "The crystal's structure or ground state is in some doubt; see the notes after the results.", "values": {"filled_shells": {"Ba 5p": {"electrons_per_atom": 6.0, "centre_eV": -13.19, "lower_mark_eV": -14.0, "upper_mark_eV": -12.1}, "Fe 3d": {"electrons_per_atom": 6.5, "centre_eV": -2.75, "lower_mark_eV": -5.3, "upper_mark_eV": -0.8}, "N 2p": {"electrons_per_atom": 3.7, "centre_eV": -5.32, "lower_mark_eV": -8.7, "upper_mark_eV": -1.2}}, "states_at_the_fermi_level_per_eV_per_atom": 0.19, "mean_states_per_eV_per_atom_in_ranges_from_the_fermi_level": {"−1.5 to 0 eV": 0.38, "−0.3 to 0 eV": 0.31, "0 to 0.3 eV": 0.16, "0 to 1.5 eV": 0.23}, "shares_at_the_fermi_level_percent": {"Fe 3d": 53, "N 2p": 28, "Ba 5d": 8, "the rest": 11}, "states_at_the_fermi_level_per_eV_per_atom_of_its_element": {"Ba 5d": 0.08, "Fe 3d": 0.51, "N 2p": 0.09}}, "structure": {"cell": {"a": 11.74, "b": 4.223, "c": 7.668, "beta": 98.28}, "sites": [["Ba", "4i", 0.1841, 0, 0.2777], ["Fe", "4i", 0.4688, 0, 0.3528], ["N", "4i", 0.363, 0, 0.9847], ["N", "4i", 0.3835, 0, 0.5304], ["N", "4i", 0.411, 0, 0.1296]], "relaxed_in": "r²SCAN", "starting_structure": "a calculated one from the Alexandria database"}, "ground_state": {"method": "r²SCAN", "program": "our DFT code", "energy_above_hull_meV_per_atom": 146, "magnetic_order": "antiferromagnetic"}, "notes_on_the_results": {"notes": ["Within 1.5 eV of the Fermi level the density of states, per eV and atom and averaged over about 0.1 eV, is highest (1.02) at the lower end of that range. Unaveraged, it is under 0.002, as in a gap or a very light band, from about +0.68 to +1.28 eV.", "The remaining notes are on the crystal's structure and ground state.", "The crystal lies 146 meV per atom above another structure of this formula, one from Alexandria in space group Cmcm.", "Without a U, r²SCAN may turn an insulating nitride with moments into a metal: in our tests HSE06 opened a gap of over 0.3 eV in 12 of 40 such metals."]}, "run_times": {"this_property": ["Our DFT code, r²SCAN single point with density of states, 2 runs (20 atoms, 243 k-points, 1,445-point k-mesh for the density of states, spin-polarised): 2.7 min each on 16 vCPUs (AMD EPYC).", "Of these, the runs added for the analysis of the shells (methods run: r²SCAN) used 43 vCPU-minutes.", "Of these, the runs added for the analysis of the Fermi level (methods run: r²SCAN) used 43 vCPU-minutes.", "A calculation may also rest on runs that weren't added for it."]}}